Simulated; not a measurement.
{"formula": "C13H10Br2N2O", "space_group": "C2/c", "property": "band gap", "method": {"name": "HSE06, without phonons or spin–orbit coupling, but for the values that name the coupling", "program": "dft", "known_error": "In our tests on crystals of molecules or rare-gas atoms, HSE06's gap was 2 to 4.6 eV narrower than our G₀W₀'s and 3.8 narrower than one measured band gap, though 0.3 above one edge of absorption."}, "notes": ["HSE06's band edges were sought on its k-mesh, at points where the ground state's bands lie at or near their edges, and where its own levels pointed to a narrower gap. So a place that symmetry doesn't fix is usually taken from those bands, and is only rough.", "Coordinates of k are in the reciprocal axes of the conventional cell."], "structure": {"cell": {"a": 27.844, "b": 4.593, "c": 9.556, "beta": 93.68}, "sites": [["C", "4e", 0, 0.1422, 0.25], ["C", "8f", 0.0679, 0.3248, 0.4972], ["C", "8f", 0.0742, 0.1042, 0.3998], ["C", "8f", 0.1073, 0.4401, 0.5747], ["C", "8f", 0.1203, -0.0045, 0.3834], ["C", "8f", 0.1529, 0.3294, 0.556], ["C", "8f", 0.1598, 0.1065, 0.4617], ["H", "8f", 0.0353, 0.2367, 0.8011], ["H", "8f", 0.0323, 0.4034, 0.5152], ["H", "8f", 0.1024, 0.3877, 0.15], ["H", "8f", 0.1253, 0.1775, 0.8088], ["H", "8f", 0.1954, 0.0211, 0.4483], ["O", "4e", 0, 0.4122, 0.25], ["N", "8f", 0.0349, 0.0188, 0.8209], ["Br", "8f", 0.2066, 0.4834, 0.6645]], "relaxed_in": "r²SCAN+rVV10", "starting_structure": "a measured one from the Crystallography Open Database"}, "values": {"band_gap_eV": 4.31, "gap_type": "indirect", "valence_top_at": "near k = (0.42, 0.5, −0.31)", "conduction_bottom_at": "Γ", "least_direct_gap_eV": 4.37, "least_direct_gap_at": "Γ", "band_gap_with_spin_orbit_eV": 4.3}, "ground_state": {"method": "r²SCAN+rVV10", "program": "dft", "energy_above_hull_meV_per_atom": 281, "band_gap_eV": 3.55, "magnetic_order": "none"}, "notes_on_the_results": {"notes": ["The gap with spin–orbit coupling is HSE06's, less the 0.01 eV that the coupling takes from the gap in r²SCAN on this structure.", "The remaining notes are on the crystal's structure and ground state.", "Its volume ends 6% smaller than in the measured structure from which it began. The calculation leaves out thermal and zero-point expansion."]}, "run_times": {"this_property": ["HSE06 single point with band energies (56 atoms, 10 k-points, bands at 7 k-points): 61 s on 16 vCPUs (Intel Xeon).", "r²SCAN single point, 2 runs (56 atoms): 5 s (25 k-points) and 8 s (60 k-points) on 16 vCPUs (AMD EPYC).", "r²SCAN single point with band energies, 2 runs (56 atoms, 25 k-points): 18 s (bands at 21 k-points) and 29 s (bands at 61 k-points) on 16 vCPUs (Intel Xeon).", "r²SCAN+SOC single point with band energies (56 atoms, 25 k-points, with a search for the band edges over many further k-points): 28 s on 16 vCPUs (Intel Xeon).", "Together these used 40 vCPU-minutes.", "Of these, the runs added for a study of the band edges with spin–orbit coupling (methods run: r²SCAN, r²SCAN+SOC) used 23 vCPU-minutes.", "A calculation may also rest on runs that weren't added for it."]}}